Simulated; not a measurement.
{"formula": "Sc12Cu5In", "space_group": "Immm", "property": "Bader charges", "method": {"name": "r²SCAN, with Bader's analysis of the density", "program": "our DFT code", "known_error": "In our tests on over 100 crystals, our DFT code's and VASP's mean charges of an element differed by 0.01 e in the median, and by about 0.3 e at most, in perchlorates, where our DFT code's match a calculation with all the electrons."}, "notes": ["Sites are numbered by element in the order of the structure's list, and are given only where an element's atoms differ by 0.05 e or more.", "A Bader charge is not an oxidation state: in a salt it's usually smaller, and in an alloy it also counts how the atoms share the space.", "Our own script averages the atoms' charges, and gives any maximum of the density on a bond between two like atoms of a non-metal or metalloid to those atoms.", "Electrons between the atoms, as in an electride, count as an atom's unless the density has a maximum there."], "structure": {"cell": {"a": 8.877, "b": 8.93, "c": 9.34}, "sites": [["Sc", "8l", 0, 0.2917, 0.3201], ["Sc", "8m", 0.1991, 0, 0.2253], ["Sc", "8n", 0.1825, 0.2825, 0], ["Cu", "2a", 0, 0, 0], ["Cu", "4e", 0.3623, 0, 0], ["Cu", "4j", 0.5, 0, 0.3716], ["In", "2c", 0.5, 0.5, 0]], "relaxed_in": "r²SCAN", "starting_structure": "a calculated one from the Alexandria database"}, "values": {"mean_charges_e": {"Sc": 1.12, "Cu": -2.14, "In": -2.7}, "charges_of_unlike_sites_e": {"Sc1": 1.21, "Sc2": 0.84, "Sc3": 1.3, "Cu1": -2.31, "Cu2": -2.01, "Cu3": -2.18}, "mean_basin_volumes_Å3": {"Sc": 15.8, "Cu": 27.5, "In": 42.8}}, "ground_state": {"method": "r²SCAN", "program": "our DFT code", "energy_above_hull_meV_per_atom": 27, "magnetic_order": "none"}, "run_times": {"this_property": ["Our DFT code, r²SCAN single point with Bader charges (18 atoms, 256 k-points): 31 s on 16 vCPUs (AMD EPYC)."]}}